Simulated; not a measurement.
{"formula": "Cs3MnI5", "space_group": "I4/mcm", "property": "phonon spectrum", "method": {"name": "harmonic phonons by finite displacements in r²SCAN+U+rVV10", "program": "The DFT code for the forces and phonopy 4.13 for the interpolation, with our own scripts for the force constants and sums", "known_error": "In our tests of r²SCAN on magnetic insulators, mostly with a U, the highest optical frequency at Γ, without any longitudinal shift, was typically 1% from the measured one and at worst 35% (17 crystals), and the entropy, which lacks the spins' part, up to 22% too low (4)."}, "notes": ["The force constants are from frozen waves at 3 distinct wavevectors, on a superlattice that is at least 14 Å across.", "The LO–TO splitting is from Born charges and ε∞ found by perturbation theory with PBEsol+U, on the crystal as relaxed in PBEsol+U, with a U of 3.9 eV on Mn, so the longitudinal modes and the highest frequency are less sure than the rest.", "The optical frequencies at Γ are without the shift of the longitudinal modes.", "The sums over the modes are given whether or not the crystal survives to each temperature, and leave out anharmonicity, thermal expansion and the spins' part.", "An instability between the calculated wavevectors could be missed, as could a weak one to a uniform strain.", "The Debye temperature is that of a Debye spectrum with the same mean frequency, and can lie far from the usual one, which rests on the sound waves.", "The dispersion's lines are in the reciprocal axes of the conventional cell, and run from Γ up to the wave that doubles the primitive cell. A point with * is interpolated, which is least sure for the lowest branches, and can make a real mode imaginary. At ζ = 0 the longitudinal modes have their shift for that direction.", "Wavevectors q are in the reciprocal axes of the conventional cell.", "The values leave out spin–orbit coupling.", "The remaining notes are on the crystal's structure and ground state.", "In our tests on five chlorides and bromides, the gap in r²SCAN with a U was up to 1.5 eV too narrow.", "With spin–orbit coupling a gap in r²SCAN+U+rVV10 is usually too narrow, so it needn't be nearer the real one than the gap without.", "r²SCAN+U+rVV10 can choose the wrong magnetic order, or give one to a crystal that really has none."], "caution": "The crystal's structure or ground state is in some doubt; see the notes after the results.", "values": {"has_imaginary_modes": false, "highest_frequency_cm-1": 212, "optical_frequencies_at_gamma_cm-1": [21, 21, 26, 26, 30, 32, 35, 36, 37, 37, 38, 38, 40, 40, 40, 40, 41, 44, 44, 48, 48, 51, 56, 56, 56, 56, 57, 57, 58, 58, 60, 62, 64, 68, 68, 68, 70, 71, 71, 72, 76, 76, 76, 124, 124, 192, 192, 195, 195, 203, 203], "highest_longitudinal_frequency_at_gamma_cm-1": 212, "frequencies_at_zone_boundary_cm-1": {"q = (1/2, 1/2, 0)": [14, 23, 24, 26, 28, 30, 30, 31, 31, 33, 35, 35, 36, 36, 37, 38, 40, 41, 41, 41, 42, 46, 48, 48, 49, 49, 49, 50, 55, 57, 58, 59, 62, 62, 63, 67, 67, 68, 68, 70, 72, 73, 75, 75, 75, 81, 124, 125, 191, 194, 195, 200, 203, 205], "q = (0, 0, 1)": [22, 26, 26, 28, 28, 31, 32, 32, 32, 33, 33, 34, 38, 40, 40, 43, 43, 44, 45, 45, 46, 46, 46, 46, 46, 47, 48, 49, 50, 52, 54, 54, 55, 62, 62, 63, 67, 67, 70, 71, 71, 74, 75, 77, 78, 78, 125, 125, 191, 191, 197, 197, 202, 212]}, "dispersion_cm-1": {"(ζ, 0, 0)": {"ζ = 0": [0, 0, 0, 21, 21, 26, 26, 31, 32, 35, 36, 37, 37, 38, 38, 39, 39, 40, 41, 42, 44, 44, 48, 48, 51, 55, 56, 56, 57, 57, 58, 58, 60, 62, 62, 64, 67, 67, 68, 70, 71, 72, 73, 76, 76, 83, 124, 124, 192, 195, 195, 200, 203, 203], "ζ = 1/2*": [19, 20, 23, 24, 25, 28, 29, 30, 31, 34, 36, 36, 38, 39, 39, 40, 40, 41, 41, 42, 43, 44, 45, 50, 50, 51, 51, 51, 52, 55, 55, 58, 59, 60, 60, 65, 69, 69, 69, 71, 72, 75, 75, 76, 78, 79, 124, 125, 193, 194, 195, 199, 202, 206], "ζ = 1": [22, 26, 26, 28, 28, 31, 32, 32, 32, 33, 33, 34, 38, 40, 40, 43, 43, 44, 45, 45, 46, 46, 46, 46, 46, 47, 48, 49, 50, 52, 54, 54, 55, 62, 62, 63, 67, 67, 70, 71, 71, 74, 75, 77, 78, 78, 125, 125, 191, 191, 197, 197, 202, 212]}, "(ζ, ζ, 0)": {"ζ = 0": [0, 0, 0, 21, 21, 26, 26, 31, 32, 35, 36, 37, 37, 38, 38, 39, 39, 40, 41, 42, 44, 44, 48, 48, 51, 55, 56, 56, 57, 57, 58, 58, 60, 62, 62, 64, 67, 67, 68, 70, 71, 72, 73, 76, 76, 83, 124, 124, 192, 195, 195, 200, 203, 203], "ζ = 1/4*": [13, 17, 18, 23, 25, 25, 30, 30, 32, 33, 35, 36, 36, 37, 38, 39, 40, 41, 41, 41, 44, 47, 48, 48, 49, 51, 51, 54, 55, 55, 57, 57, 60, 64, 65, 66, 67, 68, 68, 71, 71, 72, 73, 75, 78, 82, 124, 124, 193, 193, 195, 200, 203, 204], "ζ = 1/2": [14, 23, 24, 26, 28, 30, 30, 31, 31, 33, 35, 35, 36, 36, 37, 38, 40, 41, 41, 41, 42, 46, 48, 48, 49, 49, 49, 50, 55, 57, 58, 59, 62, 62, 63, 67, 67, 68, 68, 70, 72, 73, 75, 75, 75, 81, 124, 125, 191, 194, 195, 200, 203, 205]}, "(0, 0, ζ)": {"ζ = 0": [0, 0, 0, 21, 21, 26, 26, 31, 32, 35, 36, 37, 37, 38, 39, 39, 40, 40, 41, 43, 44, 44, 48, 48, 51, 55, 55, 56, 56, 57, 57, 58, 58, 62, 64, 67, 67, 67, 68, 70, 71, 71, 76, 76, 76, 78, 124, 124, 192, 192, 195, 195, 203, 212], "ζ = 1/2*": [15, 15, 20, 25, 26, 26, 28, 28, 33, 33, 38, 38, 39, 39, 40, 40, 41, 42, 42, 42, 43, 44, 48, 48, 50, 51, 51, 54, 55, 55, 55, 56, 61, 61, 61, 64, 68, 68, 71, 71, 71, 71, 75, 77, 77, 78, 125, 125, 192, 192, 196, 196, 202, 212], "ζ = 1": [22, 26, 26, 28, 28, 31, 32, 32, 32, 33, 33, 34, 38, 40, 40, 43, 43, 44, 45, 45, 46, 46, 46, 46, 46, 47, 48, 49, 50, 52, 54, 54, 55, 62, 62, 63, 67, 67, 70, 71, 71, 74, 75, 77, 78, 78, 125, 125, 191, 191, 197, 197, 202, 212]}}, "density_of_states": {"bin_width_cm-1": 20, "percent_of_modes": [3, 27, 30, 24, 0, 0, 4, 0, 0, 7, 4]}, "mean_frequency_cm-1": 68, "mean_frequency_by_element_cm-1": {"Cs": 50, "Mn": 161, "I": 60}, "debye_temperature_of_the_mean_frequency_K": 130, "widest_gap_cm-1": 66, "branch_groups": [{"branches": 46, "range_cm-1": [0, 83], "kinetic_energy_percent": {"I": 58, "Cs": 39}}, {"branches": 2, "range_cm-1": [124, 125], "kinetic_energy_percent": {"I": 98}}, {"branches": 6, "range_cm-1": [191, 212], "kinetic_energy_percent": {"Mn": 75, "I": 25}}], "zero_point_energy_meV_per_atom": 12.7, "vibrational_free_energy_meV_per_atom": {"50 K": 9, "100 K": -4, "200 K": -47, "298 K": -101, "600 K": -313, "1000 K": -654}, "vibrational_entropy_J_per_K_mol_atoms": {"50 K": 17.6, "100 K": 32.0, "200 K": 48.3, "298 K": 58.0, "600 K": 75.4, "1000 K": 88.1}, "isochoric_heat_capacity_J_per_K_mol_atoms": {"50 K": 18.5, "100 K": 22.5, "200 K": 24.2, "298 K": 24.6, "600 K": 24.9, "1000 K": 24.9}, "isochoric_specific_heat_at_298_K_J_per_g_K": 0.204, "mean_on_site_force_constant_N_per_m": {"Cs": 22, "Mn": 97, "I": 39}, "rms_displacement_along_one_axis_at_298_K_Å": {"Cs": 0.191, "Mn": 0.173, "I": 0.197}, "rms_displacement_along_one_axis_at_0_K_Å": {"Cs": 0.054, "Mn": 0.055, "I": 0.055}, "rms_displacement_by_axis_at_298_K_Å": {"Cs": {"c": 0.204, "perpendicular to c": 0.184}, "Mn": {"c": 0.15, "perpendicular to c": 0.183}, "I": {"c": 0.194, "perpendicular to c": 0.199}}}, "structure": {"cell": {"a": 10.031, "c": 16.565}, "sites": [["Cs", "4a", 0, 0, 0.25], ["Cs", "8h", 0.1512, 0.6512, 0], ["Mn", "4b", 0, 0.5, 0.25], ["I", "4c", 0, 0, 0], ["I", "16l", 0.1524, 0.6524, 0.3478]], "relaxed_in": "r²SCAN+U+rVV10 (U = 1.7 eV on Mn)", "starting_structure": "a calculated one from the Materials Project"}, "ground_state": {"method": "r²SCAN+U+rVV10", "program": "dft", "energy_above_hull_meV_per_atom": 0, "magnetic_order": "ferromagnetic", "kind_of_order_is_decided_in_this_method": false}, "notes_on_the_results": {"notes": ["The zone's boundary is listed only where a wave doubles the cell. The softest mode there has 72% of its kinetic energy on I and 21% on Cs.", "The forces are those of its calculated ferromagnetic order at 0 K.", "The remaining notes are on the crystal's structure and ground state.", "The magnetic order is undecided, since the lowest states are too close to rank with confidence. The spins lie 7.1 Å or more apart and hardly couple, so they would be paramagnetic at all but the lowest temperatures.", "The gap depends on the order: in r²SCAN+U+rVV10 and on the same k-points, another state, with opposed spins and no net moment, has a gap that is 0.14 eV wider."]}, "run_times": {"this_property": ["r²SCAN+U+rVV10 single point (18 atoms, 16 k-points, spin-polarised): 60 s on 4 vCPUs (AMD EPYC).", "r²SCAN+U+rVV10 single point, 27 runs (spin-polarised): from 24 s (18 atoms, 16 k-points) to 58 s (36 atoms, 8 k-points) on 16 vCPUs (AMD EPYC), summing to 19 min.", "PBEsol+U single point (18 atoms, 16 k-points, spin-polarised): 19 s on 4 vCPUs (AMD EPYC).", "PBEsol+U relaxation, 2 runs (18 atoms, spin-polarised): 18 s (75 k-points, 2 steps) and 22 s (16 k-points, 5 steps) on 16 vCPUs (AMD EPYC).", "PBEsol+U single point with band energies, 3 runs (18 atoms, 75 k-points, spin-polarised): from 21 s (bands at 14 k-points) to 39 s (bands at 23 k-points) on 16 vCPUs (AMD EPYC), summing to 92 s.", "PBEsol+U DFPT permittivity and Born charges with their ground state (18 atoms, 16 k-points, further k-points of its own for the field's response, spin-polarised): 1.8 min on 16 vCPUs (AMD EPYC).", "phonopy, phonon spectrum and thermal properties from given force constants (18 atoms): 3 s on 4 vCPUs (AMD EPYC).", "phonopy, phonon density of states from given force constants (18 atoms): 2 s on 4 vCPUs (AMD EPYC).", "phonopy, phonon dispersion from given force constants (18 atoms): 1 s on 4 vCPUs (AMD EPYC).", "Together these used 6.1 vCPU-hours."]}}